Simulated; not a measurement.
{"formula": "Zr6RhBi", "space_group": "Pm-3", "property": "relaxed structure and formation energy", "method": {"name": "r²SCAN", "program": "our DFT code", "known_error": "On alloys and other crystals with few anions or none in our tests, it missed measured formation enthalpies by 0.05 eV per atom and volumes by 1.5% on average. Its competing phases and elements may have used any of our builds. Put on one zero, their energies agreed within 0.13 meV per atom in nine of ten, but about one magnetic run in fifty ended in another state."}, "notes": ["A learned potential took the relaxation's first steps, and DFT finished it. No distortion of lower symmetry was looked for, except any that an order of spins or orbitals brings, so the crystal may be unstable against one.", "The values with spin–orbit coupling rest on a further run, with no atom moved. All the others leave it out. In our tests on six compounds, our DFT code and VASP differed by 0.01 eV per atom on average in the coupling's effect on the formation energy.", "The hull is built from a list of measured and predicted phases of these elements, in the same method. Most of those were relaxed by a learned potential and then loosely by DFT, which in a few left the potential's cell as it was.", "In our tests the cohesive energies of 22 transition metals missed by 0.4 eV per atom on average, and a compound carries its elements' errors in proportion.", "Without spin–orbit coupling, which lowers free atoms of Tl, Pb, Bi and Po, the cohesive energy is too high.", "The states at the Fermi level are averaged over about 0.1 eV.", "The formation energy is relative to ω-Zr (lower in r²SCAN than its usual form), fcc Rh and rhombohedral Bi.", "Our list of phases has no other structure of this formula, so none was compared."], "values": {"formation_energy_eV_per_atom": -0.303, "energy_above_hull_meV_per_atom": 102, "cohesive_energy_eV_per_atom": 5.54, "band_gap_eV": 0.0, "states_at_fermi_level_per_eV_per_atom": 1.09, "unenhanced_sommerfeld_coefficient_mJ_per_K2_per_mol_of_atoms": 2.58, "density_g_per_cm3": 8.32, "volume_Å3_per_atom": 21.43, "magnetic_order": "none", "formation_energy_with_spin_orbit_eV_per_atom": -0.288, "band_gap_with_spin_orbit_eV": 0.0, "states_at_fermi_level_with_spin_orbit_per_eV_per_atom": 1.1, "dimensions_of_bonding": 3, "is_polar": false, "nearest_neighbours_Å": {"Zr–Zr": 2.65, "Zr–Rh": 3.08, "Zr–Bi": 3.13}, "neighbours": {"Zr": "10 Zr (1 at 2.65, 1 at 2.91 and 8 at 3.40 Å), 2 Rh at 3.08 Å and 2 Bi at 3.13 Å", "Rh": "12 Zr at 3.08 Å [distorted icosahedron]", "Bi": "12 Zr at 3.13 Å [icosahedron]"}, "lowest_mixture_of_other_formulas": [{"formula": "Zr6RhBi2", "space_group": "P-62m", "share_of_atoms": 0.562, "formation_energy_eV_per_atom": -0.524, "structure_is_by_analogy": true}, {"formula": "Zr", "share_of_atoms": 0.229}, {"formula": "Zr7Rh3", "space_group": "P6_3mc", "share_of_atoms": 0.208, "formation_energy_eV_per_atom": -0.532, "structure_is_from": "Alexandria"}], "energy_above_that_mixture_meV_per_atom": 102}, "structure": {"cell": {"a": 5.555}, "sites": [["Zr", "6f", 0.2384, 0, 0.5], ["Rh", "1a", 0, 0, 0], ["Bi", "1b", 0.5, 0.5, 0.5]], "relaxed_in": "r²SCAN", "before_relaxation": {"source": "a calculated one from the Alexandria database", "space_group": "Pm-3", "cell": {"a": 5.572}, "sites": [["Zr", "6f", 0.2404, 0, 0.5], ["Rh", "1a", 0, 0, 0], ["Bi", "1b", 0.5, 0.5, 0.5]]}}, "notes_on_the_results": {"notes": ["No lower state came from starting with parallel or opposed spins."]}, "run_times": {"relaxation_and_ground_state": ["The learned potential PET-MAD, first guess at the structure, which DFT may not use (8 atoms): 11 s on 4 vCPUs (AMD EPYC).", "Our DFT code, r²SCAN single point, 12 runs (8 atoms): from 6 s (250 k-points, light settings) to 22 s (250 k-points, spin-polarised, light settings) on 4 vCPUs, summing to 2.5 min.", "Our DFT code, r²SCAN single point, 5 runs (16 atoms, spin-polarised, light settings): from 9 s (5×5×5 k-mesh) to 19 s (128 k-points) on 16 vCPUs, summing to 70 s.", "Our DFT code, r²SCAN relaxation (8 atoms, 250 k-points, 5 steps): 11 s on 4 vCPUs (AMD EPYC).", "Our DFT code, r²SCAN single point with band energies (8 atoms, 250 k-points, bands at 98 k-points): 13 s on 4 vCPUs (AMD EPYC).", "Our DFT code, r²SCAN single point with density of states (8 atoms, 108 k-points, 864-point k-mesh for the density of states): 8 s on 4 vCPUs (AMD EPYC).", "Our DFT code, r²SCAN+SOC single point with density of states (8 atoms, 108 k-points, 864-point k-mesh for the density of states): 7 s on 16 vCPUs (AMD EPYC).", "Together these used 33 vCPU-minutes."]}}